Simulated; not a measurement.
{"formula": "TiNbCu4", "space_group": "Immm", "property": "relaxed structure and formation energy", "method": {"name": "r²SCAN", "program": "dft", "known_error": "On alloys and other crystals with few anions or none in our tests, it missed measured formation enthalpies by 0.05 eV per atom and volumes by 1.5% on average. Its competing phases and elements may have used any of our builds. Put on one zero, their energies agreed within 0.13 meV per atom in nine of ten, but about one magnetic run in fifty ended in another state."}, "notes": ["A learned potential took the relaxation's first steps, and DFT finished it. No distortion of lower symmetry was looked for, except any that an order of spins or orbitals brings, so the crystal may be unstable against one.", "The hull is built from a list of measured and predicted phases of these elements, in the same method. Most of those were relaxed by a learned potential and then loosely by DFT, which in a few left the potential's cell as it was.", "In our tests the cohesive energies of 22 transition metals missed by 0.4 eV per atom on average, and a compound carries its elements' errors in proportion.", "The states at the Fermi level are averaged over about 0.1 eV.", "The formation energy is relative to ω-Ti (lower in r²SCAN than its usual form), bcc Nb and fcc Cu.", "Our list of phases has no other structure of this formula, so none was compared."], "structure": {"cell": {"a": 4.245, "b": 5.078, "c": 7.363}, "sites": [["Ti", "2a", 0, 0, 0], ["Nb", "2d", 0.5, 0, 0.5], ["Cu", "8l", 0, 0.2507, 0.3333]], "relaxed_in": "r²SCAN", "before_relaxation": {"source": "a calculated one from the Alexandria database", "space_group": "Immm", "cell": {"a": 4.29, "b": 5.139, "c": 7.432}, "sites": [["Ti", "2a", 0, 0, 0], ["Nb", "2d", 0.5, 0, 0.5], ["Cu", "8l", 0, 0.2508, 0.3333]]}}, "values": {"formation_energy_eV_per_atom": -0.071, "energy_above_hull_meV_per_atom": 5, "cohesive_energy_eV_per_atom": 4.52, "band_gap_eV": 0.0, "states_at_fermi_level_per_eV_per_atom": 0.4, "unenhanced_sommerfeld_coefficient_mJ_per_K2_per_mol_of_atoms": 0.95, "density_g_per_cm3": 8.26, "volume_Å3_per_atom": 13.23, "magnetic_order": "none", "dimensions_of_bonding": 3, "is_polar": false, "nearest_neighbours_Å": {"Cu–Cu": 2.45, "Ti–Nb": 2.54}, "neighbours": {"Ti": "2 Nb at 2.54 Å and 12 Cu at 2.76 Å", "Nb": "2 Ti at 2.54 Å and 12 Cu at 2.76 Å", "Cu": "5 Cu (3 at 2.45, 1 at 2.53 and 1 at 2.55 Å), 3 Ti at 2.76 Å and 3 Nb at 2.76 Å"}, "lowest_mixture_of_other_formulas": [{"formula": "TiCu4", "space_group": "Pnma", "share_of_atoms": 0.833, "formation_energy_eV_per_atom": -0.091, "structure_is_from": "the Materials Project"}, {"formula": "Nb", "share_of_atoms": 0.167}], "energy_above_that_mixture_meV_per_atom": 5}, "notes_on_the_results": {"notes": ["The relaxed crystal is itself among the listed phases, one from Alexandria.", "No lower state came from starting with parallel or opposed spins."]}, "run_times": {"relaxation_and_ground_state": ["The learned potential PET-MAD, first guess at the structure, which DFT may not use (6 atoms): 11 s on 4 vCPUs (Intel Xeon).", "r²SCAN single point, 6 runs (6 atoms): from 10 s (128 k-points, spin-polarised) to 15 s (576 k-points, spin-polarised, light settings) on 4 vCPUs (AMD EPYC), summing to 77 s.", "r²SCAN single point, 4 runs (12 atoms, 288 k-points, spin-polarised, light settings): 10 to 17 s each on 16 vCPUs, summing to 54 s.", "r²SCAN relaxation (6 atoms, 576 k-points, 6 steps): 8 s on 16 vCPUs (AMD EPYC).", "r²SCAN single point with band energies (6 atoms, 576 k-points, bands at 463 k-points): 8 s on 16 vCPUs (AMD EPYC).", "Together these used 25 vCPU-minutes."]}}